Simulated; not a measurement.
{"formula": "CsRbCu2Se2", "space_group": "P2_1/m", "property": "electric field gradients and quadrupole couplings", "method": {"name": "r²SCAN+rVV10", "program": "dft", "known_error": "In our tests on 74 crystals, 83 quadrupole couplings of various elements lay typically 10% from the measured ones, and within 25% four times in five, though small ones can be far off."}, "notes": ["The gradients are for atoms at rest. Vzz is the tensor's principal value of largest size. A coupling is the size of eQVzz/h, for the isotope's tabulated quadrupole moment Q (Stone, IAEA, INDC(NDS)-0833, 2021). A site's number counts its element's sites in the structure's order.", "The remaining notes are on the crystal's structure and ground state.", "r²SCAN+rVV10 puts Cu's and Ag's filled d levels too high, so such a compound's gap is typically 0.6 to 1.1 eV too narrow, and can close."], "caution": "Some of these results are doubtful; see the notes after them.", "structure": {"cell": {"a": 7.997, "b": 5.043, "c": 10.554, "beta": 109.02}, "sites": [["Cs", "2e", 0.2179, 0.25, 0.4301], ["Rb", "2e", 0.2078, 0.25, 0.9277], ["Cu", "4f", 0.4967, 0.5, 0.2372], ["Se", "2e", 0.7457, 0.25, 0.3002], ["Se", "2e", 0.7524, 0.25, 0.823]], "relaxed_in": "r²SCAN+rVV10", "starting_structure": "a calculated one from the Alexandria database"}, "values": {"sites": {"Cs": {"Vzz_1e21_V_per_m2": 6.44, "asymmetry": 0.65, "isotope": "133Cs", "quadrupole_coupling_size_MHz": 0.534, "highest_NQR_line_MHz": 0.109}, "Rb": {"Vzz_1e21_V_per_m2": 3.11, "asymmetry": 0.07, "isotope": "87Rb", "quadrupole_coupling_size_MHz": 10.1, "highest_NQR_line_MHz": 5.03}, "Cu": {"Vzz_1e21_V_per_m2": -8.36, "asymmetry": 0.11, "Vzz_axis": "towards a neighbouring Se", "isotope": "63Cu", "quadrupole_coupling_size_MHz": 44.5, "highest_NQR_line_MHz": 22.3}, "Se1": {"Vzz_1e21_V_per_m2": -11.3, "asymmetry": 0.92}, "Se2": {"Vzz_1e21_V_per_m2": -11.4, "asymmetry": 0.94}}}, "ground_state": {"method": "r²SCAN+rVV10", "program": "dft", "energy_above_hull_meV_per_atom": 1, "magnetic_order": "none"}, "notes_on_the_results": {"notes": ["Among the atoms of Cu, Vzz lies along 2 different directions.", "By Löwdin's projections, Cu's d orbitals hold 9.79 electrons, and dxy + dx²−y² − (dxz + dyz)/2 − dz² is +0.14, with z along the axis of Vzz. These counts move charge from anions to cations, so they compare only between sites with like neighbours, and to about 0.03 electron. A positive imbalance makes Vzz more positive, but uneven p orbitals, which aren't counted, often outweigh it.", "Where the asymmetry is near 1, Vzz's sign and axis say little."]}, "run_times": {"this_property": ["r²SCAN+rVV10 single point with electric field gradients (12 atoms, 96 k-points): 21 s on 16 vCPUs (Intel Xeon).", "r²SCAN+rVV10 single point (12 atoms, 96 k-points): 32 s on 16 vCPUs (Intel Xeon).", "Together these used 14 vCPU-minutes."]}}